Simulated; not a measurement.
{"formula": "HfO2", "space_group": "Fm-3m", "property": "Seebeck coefficient against doping and temperature", "of": {"carriers": "electrons"}, "method": {"name": "Boltzmann equation at a constant relaxation time, on HSE06's bands with spin–orbit coupling, as our own script fitted them to its levels and r²SCAN's", "program": "The DFT code and BoltzTraP2 26.3.1"}, "notes": ["BoltzTraP2 interpolated the bands from 215 k-points that symmetry leaves distinct, and misses further points near the edges by about 1 meV.", "Each mass is that of one parabolic band with as many electrons and the same conductivity or Seebeck coefficient.", "While one sign of carrier conducts, the coefficient depends on how the relaxation time changes with energy, and not on its length. The second set of values has scattering in proportion to the density of states, which in doped crystals missed measurements by more, nearly always falling short, and sometimes had the wrong sign.", "Doping only moves the Fermi level in the static crystal's bands, which is crude at 10²¹ per cm³. Phonon drag and polarons are left out, and whether the crystal can be so doped or so heated isn't calculated.", "The remaining notes are on the crystal's structure and ground state.", "The gap in r²SCAN is typically 20 to 30% too narrow, by our tests."], "caution": "Some of these results are doubtful; see the notes after them.", "structure": {"cell": {"a": 5.058}, "sites": [["Hf", "4a", 0, 0, 0], ["O", "8c", 0.25, 0.25, 0.25]], "relaxed_in": "r²SCAN", "starting_structure": "a calculated one from the Materials Project"}, "values": {"net_doping_per_cm3": [1e+18, 1e+19, 1e+20, 1e+21], "seebeck_coefficient_microvolt_per_K": {"300 K": [-564, -367, -181, -64], "600 K": [-666, -468, -275, -120], "900 K": [-733, -535, -340, -168]}, "seebeck_coefficient_with_scattering_by_density_of_states_microvolt_per_K": {"300 K": [-511, -315, -136, -19], "600 K": [-600, -402, -210, -55], "900 K": [-654, -456, -261, -90]}, "conductivity_over_relaxation_time_1e18_per_ohm_m_s": {"300 K": [0.033, 0.33, 3.3, 29], "600 K": [0.031, 0.31, 3.1, 28], "900 K": [0.029, 0.29, 2.8, 26]}, "fermi_level_above_the_conduction_band_bottom_eV": {"300 K": [-0.1, -0.04, 0.03, 0.19], "600 K": [-0.27, -0.15, -0.02, 0.17], "900 K": [-0.46, -0.28, -0.09, 0.13]}, "conductivity_mass_in_electron_masses": {"300 K": [0.84, 0.85, 0.86, 0.96], "600 K": [0.9, 0.9, 0.91, 1.0], "900 K": [0.98, 0.98, 0.99, 1.1]}, "seebeck_mass_in_electron_masses": {"300 K": [1.7, 1.7, 1.8, 2.2], "600 K": [1.9, 1.9, 1.9, 2.3], "900 K": [2.1, 2.1, 2.2, 2.4]}, "highest_power_factor_over_relaxation_time_1e10_W_per_m_K2_s": {"300 K": 12, "600 K": 41, "900 K": 74}, "doping_at_that_power_factor_per_cm3": {"300 K": 1e+21, "600 K": 1e+21, "900 K": 1e+21}, "seebeck_coefficient_at_that_power_factor_microvolt_per_K": {"300 K": -64, "600 K": -120, "900 K": -168}, "with_a_coefficient_of_at_least_100_microvolt_per_K": {"highest_power_factor_over_relaxation_time_1e10_W_per_m_K2_s": {"300 K": 12}, "doping_at_that_power_factor_per_cm3": {"300 K": 2e+20}, "seebeck_coefficient_at_that_power_factor_microvolt_per_K": {"300 K": -127}}, "gap_of_these_bands_eV": 5.41}, "ground_state": {"method": "r²SCAN", "program": "dft", "energy_above_hull_meV_per_atom": 81, "magnetic_order": "none"}, "notes_on_the_results": {"notes": ["The bands are r²SCAN's, corrected by a fit to HSE06's own levels at 64 k-points. Near the edges the fit misses a point that is left out of it by about 1 meV, on average.", "The bands have a gap of 5.41 eV, against a gap of 4.31 eV in r²SCAN with spin–orbit coupling.", "Within 0.3 eV of their bottom, the conduction bands have minima at X (3 valleys) and at Γ (one valley, shared by 2 bands, 0.17 eV higher). Valleys with a barrier of under 15 meV between them count as one.", "The highest power factor is sought among the dopings of 10¹⁷ to 10²¹ per cm³ that give the coefficient the carriers' own sign, and leave the Fermi level within 0.5 eV of the gap. At 300, 600 and 900 K it is still rising at one of those limits. At 300 K its coefficient is under 100 μV/K in size, so the carriers' own conduction of heat would leave a poor thermoelectric.", "The remaining notes are on the crystal's structure and ground state.", "The crystal lies 81 meV per atom above another structure of this formula, a measured one (COD 1528988) in space group P2_1/c."], "on_the_method": {"known_error": "In our only tests with gaps over 1 eV in r²SCAN, on three oxides and TiCoSb, whose gaps reach 2.2 eV, it fell short of all 14 measured coefficients, typically by a third."}}, "run_times": {"this_property": ["r²SCAN+SOC single point with band energies, 5 runs (3 atoms, 7×7×7 k-mesh): from 6 s (bands at 16 k-points) to 10 s (bands at 96 k-points) on 4 vCPUs (AMD EPYC), summing to 38 s.", "Gaussian-process model of a hybrid's correction to the bands, 3 runs: 1 to 2 s each on 4 vCPUs (AMD EPYC), summing to 5 s.", "HSE06+SOC single point with band energies, 2 runs (3 atoms, 6×6×6 k-mesh, light settings): 17 s (bands at 28 k-points) and 21 s (bands at 20 k-points) on 16 vCPUs (AMD EPYC).", "BoltzTraP2, band interpolation and Boltzmann transport (3 atoms, 5 bands, 215 irreducible k-points): 10 s on 4 vCPUs (AMD EPYC).", "BoltzTraP2, band interpolation and search for valleys (3 atoms, 5 bands, 215 irreducible k-points): 7 s on 4 vCPUs (AMD EPYC).", "Together these used 14 vCPU-minutes."]}}